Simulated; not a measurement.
{"material": "amorphous Be₀.₅Hf₀.₅O₀.₉₁N₀.₃₉ on Si", "family": "amorphous insulators on silicon, germanium and other cubic channels", "design": {"channel": "Si", "host": "Hf", "guest": "Be", "share": 0.5, "nitrogen": 0.3}, "what": "one cell of amorphous Be₀.₅Hf₀.₅O₀.₉₁N₀.₃₉", "formula": "Be26Hf26N20O48", "method": "Quenched from the melt with the learned potential PET-MAD, which also gave the vibrations, and relaxed with its cell in r²SCAN (our DFT code). The gap with vibrations is from one snapshot, so its difference from the gap at rest is noisy. A gap is at Γ. It passes over one filled level for every 20 anions, and up to as many empty ones that are spread over fewer than ten atoms. The optical permittivity is from r²SCAN in VASP.", "check_against_measurements": {"summary": "This method failed its check, against internal photoemission from one group on 12 channels and photoemission from seven groups on silicon. Between channels, a change in the insulator's conduction edge over the channel's valence edge was 0.68 eV off (root mean square), where 0.5 was allowed and predicting no change gives 0.70. A change of insulator was 0.69 eV off for electrons, against 0.64, and 0.87 for holes, against 0.92. Without silica, both were about twice as far off as predicting no change. Against internal photoemission, the conduction edges of insulators other than silica lay 0.5 eV too low on silicon, on average, and 0.5 eV too high on germanium. Barriers for holes were 0.7 eV too high on average, and Al₂O₃'s and HfO₂'s on silicon 0.9 to 2.3 eV too high. Nine of the alloy channels weren't compared, SiGe among them. The channel's gap, which the barrier for electrons subtracts, is unchecked, as are the density, the permittivity and the bonds.", "properties": {}}, "caveats": ["By our own rule, a cell is partly crystallised if its cations' strongest Bragg peak is over half a perfect crystal's. Glassy ones have 0.15 to 0.4 of it, and some lie between.", "The hybrid's gaps of these glasses can miss those of real films by about 2 eV either way. Silica's is 9.9 eV against a measured 8.9 (Afanas'ev and Stesmans, 2000)."], "quench_ps": 14.7, "partly_crystallised": false, "density_g_cm3": 7.257, "optical_permittivity_zz": 4.341, "gap_ev": {"r2scan": 3.464, "hse06": 4.313, "dielectric_dependent_pbe0": 4.903, "dielectric_dependent_pbe0_with_vibrations": 4.703}, "cations": {"Be": {"anions_around": 3.577, "median_bond_angstrom": 1.645}, "Hf": {"anions_around": 6.038, "median_bond_angstrom": 2.151}}, "largest_force_left_ev_angstrom": 0.042, "structure_from_learned_potential": {"lattice_angstrom": [[11.103, 0.0, 0.0], [0.0, 11.103, 0.0], [0.0, 0.0, 11.103]], "sites_fractional": [["Be", 0.0785, 0.7312, 0.8121], ["N", 0.219, 0.4208, 0.3876], ["Be", 0.5483, 0.4506, 0.6119], ["O", 0.8749, 0.5823, 0.1623], ["N", 0.6815, 0.3875, 0.0086], ["N", 0.9588, 0.0296, 0.6095], ["O", 0.2504, 0.4706, 0.9459], ["Be", 0.0623, 0.4234, 0.6545], ["O", 0.4737, 0.5137, 0.7159], ["Be", 0.7457, 0.8055, 0.9714], ["N", 0.2064, 0.018, 0.9527], ["Hf", 0.3265, 0.3813, 0.7919], ["N", 0.9607, 0.0933, 0.8799], ["N", 0.3396, 0.3492, 0.1215], ["Hf", 0.371, 0.9942, 0.6124], ["N", 0.551, 0.4486, 0.22], ["O", 0.5001, 0.872, 0.2291], ["N", 0.5174, 0.5534, 0.9898], ["O", 0.9672, 0.3496, 0.4018], ["O", 0.6736, 0.4095, 0.6637], ["O", 0.3857, 0.2652, 0.3768], ["O", 0.4891, 0.3206, 0.8603], ["O", 0.8815, 0.0545, 0.3834], ["O", 0.8419, 0.3209, 0.8331], ["O", 0.8597, 0.7903, 0.2997], ["Be", 0.7494, 0.6954, 0.784], ["Hf", 0.2404, 0.2771, 0.2743], ["O", 0.0658, 0.9173, 0.3172], ["Be", 0.4987, 0.1777, 0.8549], ["Be", 0.5802, 0.8121, 0.5249], ["Hf", 0.8234, 0.9292, 0.5068], ["Hf", 0.3796, 0.5411, 0.1192], ["Hf", 0.5269, 0.3139, 0.0798], ["O", 0.171, 0.4905, 0.7344], ["Hf", 0.5959, 0.9654, 0.7876], ["O", 0.2029, 0.0577, 0.6903], ["Be", 0.8186, 0.3651, 0.6927], ["Hf", 0.9202, 0.6312, 0.5765], ["O", 0.2781, 0.6424, 0.5547], ["O", 0.578, 0.2258, 0.5344], ["Hf", 0.5003, 0.7466, 0.965], ["Be", 0.3844, 0.7801, 0.2177], ["Be", 0.2075, 0.2209, 0.6687], ["O", 0.0781, 0.5221, 0.5338], ["Hf", 0.8361, 0.115, 0.7414], ["O", 0.1788, 0.53, 0.1502], ["N", 0.7718, 0.5761, 0.8656], ["N", 0.6677, 0.7405, 0.0752], ["Hf", 0.2706, 0.166, 0.0252], ["O", 0.7217, 0.3659, 0.418], ["Be", 0.8901, 0.4881, 0.8394], ["O", 0.9664, 0.8054, 0.5032], ["O", 0.0074, 0.4553, 0.9198], ["O", 0.0869, 0.2849, 0.6162], ["Be", 0.1331, 0.5214, 0.8783], ["Be", 0.1344, 0.8207, 0.2304], ["Be", 0.7013, 0.2969, 0.5525], ["Hf", 0.0396, 0.6297, 0.0957], ["Be", 0.7929, 0.3135, 0.9705], ["Be", 0.8474, 0.4232, 0.4058], ["N", 0.4732, 0.1009, 0.7308], ["O", 0.4833, 0.4406, 0.4853], ["Hf", 0.5636, 0.2874, 0.3562], ["Be", 0.2057, 0.4021, 0.0676], ["Be", 0.0841, 0.4148, 0.4419], ["O", 0.0774, 0.6996, 0.675], ["O", 0.5576, 0.6714, 0.5207], ["Hf", 0.6846, 0.8307, 0.2381], ["O", 0.8626, 0.5659, 0.4183], ["N", 0.2094, 0.2401, 0.8449], ["O", 0.0827, 0.6918, 0.3032], ["N", 0.4934, 0.8611, 0.6353], ["N", 0.6967, 0.0984, 0.8748], ["O", 0.514, 0.9322, 0.9626], ["N", 0.8795, 0.2419, 0.0576], ["O", 0.7308, 0.9834, 0.6563], ["O", 0.3692, 0.727, 0.0837], ["O", 0.0758, 0.8054, 0.102], ["Hf", 0.0434, 0.9452, 0.9769], ["Hf", 0.2484, 0.9982, 0.3547], ["N", 0.3387, 0.291, 0.6256], ["Hf", 0.4251, 0.6862, 0.6542], ["Hf", 0.2271, 0.6019, 0.3777], ["Hf", 0.6893, 0.5561, 0.1043], ["O", 0.3171, 0.091, 0.1972], ["O", 0.3941, 0.0407, 0.4476], ["Hf", 0.8063, 0.0691, 0.0204], ["Hf", 0.972, 0.1869, 0.5006], ["O", 0.8554, 0.8901, 0.9848], ["O", 0.9232, 0.4748, 0.69], ["O", 0.1377, 0.1496, 0.3734], ["O", 0.4545, 0.1519, 0.9933], ["O", 0.9767, 0.0528, 0.1468], ["O", 0.6852, 0.6416, 0.2864], ["O", 0.0628, 0.8665, 0.8127], ["O", 0.2682, 0.8443, 0.2628], ["O", 0.6666, 0.8704, 0.4322], ["Be", 0.9699, 0.011, 0.2793], ["Be", 0.1652, 0.5929, 0.6304], ["O", 0.0925, 0.6531, 0.9196], ["N", 0.3862, 0.6341, 0.2938], ["Hf", 0.0178, 0.2694, 0.9277], ["N", 0.5722, 0.1883, 0.2046], ["Be", 0.4715, 0.2125, 0.628], ["O", 0.2234, 0.9014, 0.5223], ["Be", 0.194, 0.0908, 0.8265], ["Be", 0.8347, 0.6422, 0.2972], ["Hf", 0.0839, 0.9034, 0.6348], ["Be", 0.9915, 0.7973, 0.3567], ["N", 0.1197, 0.2649, 0.0998], ["N", 0.8312, 0.2448, 0.6047], ["O", 0.3939, 0.7255, 0.8208], ["O", 0.6934, 0.9893, 0.1481], ["O", 0.7955, 0.7223, 0.656], ["Be", 0.3497, 0.3532, 0.4873], ["Hf", 0.6213, 0.4694, 0.8524], ["O", 0.6701, 0.7963, 0.8456], ["Hf", 0.539, 0.5688, 0.3657], ["Be", 0.99, 0.1951, 0.1348], ["Hf", 0.509, 0.0297, 0.13]]}, "structure_after_r2scan": {"lattice_angstrom": [[11.029, -0.132, 0.036], [-0.132, 11.322, -0.059], [0.036, -0.059, 10.856]], "sites_fractional": [["Be", 0.0846, 0.7329, 0.8116], ["N", 0.231, 0.4083, 0.397], ["Be", 0.555, 0.4473, 0.6134], ["O", 0.8739, 0.5887, 0.164], ["N", 0.6825, 0.3912, 0.0121], ["N", 0.9556, 0.0312, 0.5991], ["O", 0.2539, 0.4721, 0.9543], ["Be", 0.0666, 0.4294, 0.6569], ["O", 0.4788, 0.5126, 0.7164], ["Be", 0.7402, 0.8126, 0.9657], ["N", 0.1963, 0.0214, 0.9461], ["Hf", 0.3324, 0.382, 0.792], ["N", 0.977, 0.1061, 0.8662], ["N", 0.34, 0.3451, 0.1194], ["Hf", 0.3649, 0.9954, 0.6152], ["N", 0.5481, 0.449, 0.22], ["O", 0.4936, 0.8691, 0.2252], ["N", 0.5199, 0.5577, 0.9863], ["O", 0.975, 0.3476, 0.3982], ["O", 0.6817, 0.4101, 0.6651], ["O", 0.3935, 0.259, 0.3777], ["O", 0.4946, 0.3178, 0.8602], ["O", 0.8771, 0.0557, 0.3736], ["O", 0.8482, 0.3386, 0.8436], ["O", 0.8524, 0.7952, 0.3127], ["Be", 0.7487, 0.6922, 0.7883], ["Hf", 0.247, 0.2705, 0.2761], ["O", 0.0608, 0.9149, 0.3137], ["Be", 0.5185, 0.1748, 0.8535], ["Be", 0.5716, 0.8181, 0.5254], ["Hf", 0.8238, 0.9255, 0.4962], ["Hf", 0.381, 0.5358, 0.1167], ["Hf", 0.5272, 0.3113, 0.0767], ["O", 0.1774, 0.4921, 0.7365], ["Hf", 0.5917, 0.9625, 0.7839], ["O", 0.191, 0.0662, 0.6875], ["Be", 0.8267, 0.3663, 0.6979], ["Hf", 0.9266, 0.6296, 0.5774], ["O", 0.2824, 0.6373, 0.5495], ["O", 0.5835, 0.2292, 0.5357], ["Hf", 0.4961, 0.7466, 0.9666], ["Be", 0.3774, 0.774, 0.2181], ["Be", 0.2085, 0.2229, 0.6692], ["O", 0.083, 0.5204, 0.5306], ["Hf", 0.8379, 0.1091, 0.736], ["O", 0.175, 0.524, 0.1665], ["N", 0.776, 0.581, 0.8789], ["N", 0.6685, 0.7445, 0.0733], ["Hf", 0.2692, 0.1662, 0.0123], ["O", 0.735, 0.3592, 0.417], ["Be", 0.8929, 0.4911, 0.8508], ["O", 0.966, 0.8063, 0.5089], ["O", 0.0116, 0.47, 0.9409], ["O", 0.0947, 0.2972, 0.5984], ["Be", 0.1435, 0.5277, 0.8816], ["Be", 0.1287, 0.8156, 0.2278], ["Be", 0.7092, 0.297, 0.5528], ["Hf", 0.0412, 0.6216, 0.0929], ["Be", 0.7927, 0.3166, 0.9787], ["Be", 0.8587, 0.4232, 0.3995], ["N", 0.4766, 0.0991, 0.7281], ["O", 0.4925, 0.4385, 0.4854], ["Hf", 0.5717, 0.2908, 0.3545], ["Be", 0.2051, 0.3968, 0.0743], ["Be", 0.0981, 0.3912, 0.465], ["O", 0.0852, 0.6979, 0.6737], ["O", 0.5569, 0.6793, 0.52], ["Hf", 0.6761, 0.8334, 0.2383], ["O", 0.8646, 0.5639, 0.4157], ["N", 0.2014, 0.2469, 0.8425], ["O", 0.0781, 0.6934, 0.3027], ["N", 0.4835, 0.8624, 0.639], ["N", 0.6916, 0.107, 0.8747], ["O", 0.5124, 0.9299, 0.9623], ["N", 0.8784, 0.2418, 0.062], ["O", 0.7336, 0.9721, 0.6577], ["O", 0.3626, 0.717, 0.0832], ["O", 0.0656, 0.8007, 0.0975], ["Hf", 0.0385, 0.9426, 0.9823], ["Hf", 0.2454, 0.9937, 0.3516], ["N", 0.3441, 0.2893, 0.6275], ["Hf", 0.4243, 0.6832, 0.6542], ["Hf", 0.2166, 0.5851, 0.3703], ["Hf", 0.6917, 0.563, 0.1015], ["O", 0.3191, 0.0876, 0.1939], ["O", 0.3919, 0.0389, 0.4472], ["Hf", 0.7971, 0.0748, 0.0267], ["Hf", 0.9695, 0.1856, 0.4888], ["O", 0.8446, 0.9062, 0.9731], ["O", 0.9308, 0.4771, 0.6961], ["O", 0.1344, 0.1427, 0.3696], ["O", 0.4549, 0.1485, 0.9901], ["O", 0.975, 0.0525, 0.1408], ["O", 0.6812, 0.6462, 0.2865], ["O", 0.048, 0.8616, 0.814], ["O", 0.2633, 0.8445, 0.2554], ["O", 0.6569, 0.879, 0.4329], ["Be", 0.9708, 0.0097, 0.2752], ["Be", 0.1703, 0.5938, 0.6295], ["O", 0.1101, 0.6574, 0.9185], ["N", 0.3811, 0.6318, 0.2954], ["Hf", 0.0173, 0.2805, 0.9297], ["N", 0.5779, 0.1887, 0.1996], ["Be", 0.4742, 0.2103, 0.6267], ["O", 0.2182, 0.901, 0.522], ["Be", 0.1447, 0.1001, 0.8259], ["Be", 0.8293, 0.6461, 0.3013], ["Hf", 0.0786, 0.9095, 0.6364], ["Be", 0.9895, 0.7965, 0.3592], ["N", 0.1201, 0.2636, 0.1002], ["N", 0.8367, 0.2442, 0.6114], ["O", 0.3867, 0.7203, 0.8231], ["O", 0.6892, 0.9902, 0.1525], ["O", 0.7943, 0.7043, 0.6573], ["Be", 0.3533, 0.3508, 0.4853], ["Hf", 0.6271, 0.4706, 0.8525], ["O", 0.6641, 0.7923, 0.8395], ["Hf", 0.5338, 0.5701, 0.3669], ["Be", 0.9909, 0.1945, 0.1358], ["Hf", 0.501, 0.0313, 0.1312]]}, "run_times": ["r²SCAN and HSE06 on the channel's crystal in our DFT code (8 atoms): 26 s on 16 vCPUs (Intel Xeon).", "melt, quench and vibrations of the glass with PET-MAD, 6 runs (120 atoms): 2,384 to 2,789 s each on 4 vCPUs (AMD EPYC).", "r²SCAN relaxation of the glass in our DFT code, 6 runs (120 atoms): 161 to 2,088 s each on 16 vCPUs (AMD EPYC, Intel Xeon).", "levels of the glass in our DFT code, once with HSE06 and twice with dielectric-dependent PBE0, 6 runs (120 atoms): 482 to 999 s each on 16 vCPUs (AMD EPYC, Intel Xeon).", "melt and quench of the insulator on the channel with PET-MAD, 10 runs (240 atoms): 552 to 3,649 s each on 16 vCPUs (AMD EPYC, Intel Xeon).", "r²SCAN relaxation of the stack in our DFT code, 10 runs (240 atoms): 148 to 358 s each on 16 vCPUs (AMD EPYC, Intel Xeon)."]}